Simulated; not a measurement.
{"formula": "CoIr", "space_group": "P-6m2", "property": "Bader charges", "method": {"name": "r²SCAN, with Bader's analysis of the density", "program": "our DFT code", "known_error": "In our tests on over 100 crystals, our DFT code's and VASP's mean charges of an element differed by 0.01 e in the median, and by about 0.3 e at most, in perchlorates, where our DFT code's match a calculation with all the electrons."}, "notes": ["A Bader charge is not an oxidation state: in a salt it's usually smaller, and in an alloy it also counts how the atoms share the space.", "Our own script averages the atoms' charges, and gives any maximum of the density on a bond between two like atoms of a non-metal or metalloid to those atoms.", "Electrons between the atoms, as in an electride, count as an atom's unless the density has a maximum there.", "The values leave out spin–orbit coupling.", "The remaining notes are on the crystal's structure and ground state.", "r²SCAN puts the magnetic metals Cr, Fe and Co too low in energy beside many of their compounds, so one that has been made can seem unstable, most of all where that element is among its competing phases.", "r²SCAN can give a metal moments that are too large, or that the real one lacks, and can choose the wrong order."], "structure": {"cell": {"a": 2.668, "c": 4.183}, "sites": [["Co", "1a", 0, 0, 0], ["Ir", "1d", "1/3", "2/3", 0.5]], "relaxed_in": "r²SCAN", "starting_structure": "a calculated one from the Materials Project"}, "values": {"mean_charges_e": {"Co": 0.42, "Ir": -0.42}, "mean_basin_volumes_Å3": {"Co": 10.3, "Ir": 15.5}}, "ground_state": {"method": "r²SCAN", "program": "our DFT code", "energy_above_hull_meV_per_atom": 11, "magnetic_order": "ferromagnetic"}, "run_times": {"this_property": ["Our DFT code, r²SCAN single point with Bader charges (2 atoms, 10,000 k-points, spin-polarised): 40 s on 4 vCPUs (AMD EPYC)."]}}